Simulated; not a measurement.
{"formula": "RhUS3", "space_group": "Pnma", "property": "electric field gradients and quadrupole couplings", "method": {"name": "r²SCAN", "program": "dft", "known_error": "In our tests on 74 crystals, none a known magnet or with a U, 83 quadrupole couplings lay typically 10% from the measured ones, but small ones can be far off, and in four salts with nearly degenerate d orbitals Fe's Mössbauer splittings were mostly 1.6 to 3 times too large."}, "notes": ["The gradients are for atoms at rest. Vzz is the tensor's principal value of largest size. A coupling is the size of eQVzz/h, for the isotope's tabulated quadrupole moment Q (Stone, IAEA, INDC(NDS)-0833, 2021). A site's number counts its element's sites in the structure's order.", "Spin–orbit coupling is left out, which can move the gradients at and beside U. In our tests it moved some heavy elements' by next to nothing, and Bi's in Bi₂Se₃ by over half.", "The gradients are those of the magnetic state, whose order, uneven filling of the orbitals or slight distortion can give a site a gradient or an asymmetry that the structure's symmetry forbids. Where it makes a site's atoms differ, the largest is given. An NQR line leaves out the hyperfine field of that order, which would split it.", "The remaining notes are on the crystal's structure and ground state.", "A partly filled 5f shell has several states in r²SCAN, and a calculation can end in one that is up to 0.1 eV per atom above the lowest, with another gap and another ranking of the magnetic orders.", "The ground state's moments on uranium are the spins alone, without the orbital moments that spin–orbit coupling brings. The real moments on uranium, and their order, may be quite different, or they may vanish.", "r²SCAN puts the filled 5f levels of uranium too high and the empty ones too low, which can close a gap.", "r²SCAN can give a metal moments that are too large, or that the real one lacks, and can choose the wrong order."], "caution": "Some of these results are doubtful; see the notes after them.", "structure": {"cell": {"a": 7.132, "b": 8.635, "c": 6.064}, "sites": [["Rh", "4a", 0, 0, 0], ["U", "4c", 0.1166, 0.25, 0.4355], ["S", "4c", 0.4496, 0.25, 0.6477], ["S", "8d", 0.1813, 0.553, 0.6597]], "relaxed_in": "r²SCAN", "starting_structure": "a measured one from the Crystallography Open Database"}, "values": {"sites": {"Rh": {"Vzz_1e21_V_per_m2": 2.66, "asymmetry": 0.51}, "U": {"Vzz_1e21_V_per_m2": null}, "S1": {"Vzz_1e21_V_per_m2": 8.22, "asymmetry": 0.85, "Vzz_axis": "along b", "isotope": "33S", "quadrupole_coupling_size_MHz": 13.8, "highest_NQR_line_MHz": 7.69}, "S2": {"Vzz_1e21_V_per_m2": 11.4, "asymmetry": 0.11, "Vzz_axis": "at 19° to its shortest bond (to Rh)", "isotope": "33S", "quadrupole_coupling_size_MHz": 19.1, "highest_NQR_line_MHz": 9.58}}}, "ground_state": {"method": "r²SCAN", "program": "dft", "energy_above_hull_meV_per_atom": 25, "magnetic_order": "antiferromagnetic", "kind_of_order_is_decided_in_this_method": false}, "notes_on_the_results": {"notes": ["In 10²¹ V/m², Vzz comes out as −11.5 (asymmetry 0.62) at U. That isn't given as a value, since the f shell may be partly filled, and this calculation can't be relied on for which of its orbitals are filled.", "By Löwdin's projections, S1's p orbital along the axis of Vzz holds 1.38 electrons, and the two across it 1.53 each on average; S2's p orbital along the axis of Vzz holds 1.37 electrons, and the two across it 1.55 each on average. These counts move charge from anions to cations, so they compare only between sites with like neighbours, and to about 0.03 electron. In our tests an imbalance of under 0.2 electron followed the gradient poorly.", "At Rh, a coarser mesh of k-points may change the gradient by up to a quarter, or by 0.04 × 10²¹ V/m² where it is small.", "Where the asymmetry is near 1, Vzz's sign and axis say little.", "The remaining notes are on the crystal's structure and ground state.", "The magnetic order is undecided, since the lowest states are too close to rank with confidence."]}, "run_times": {"this_property": ["r²SCAN single point with electric field gradients, 2 runs (40 atoms, spin-polarised): 2.9 min (72 k-points) and 4.6 min (144 k-points) on 16 vCPUs (AMD EPYC).", "r²SCAN single point (40 atoms, 128 k-points, spin-polarised): 5.7 min on 16 vCPUs (AMD EPYC).", "Together these used 3.5 vCPU-hours."]}}